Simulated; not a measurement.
{"formula": "BaSr2O3", "space_group": "P-3m1", "property": "point defect", "of": {"defect": "Sr vacancy"}, "method": {"name": "r²SCAN supercell at one k-point, searched from several starting structures in PBEsol, corrected for its size, and set against HSE06's band edges", "program": "VASP 6.6.1, with our DFT code for the band edges and the permittivity, and pydefect 0.10.1 for the correction", "known_error": "This sort of defect wasn't checked systematically, but donors' levels deeper than 0.1 eV were 0.4 eV from measured ones on average, and anion vacancies' 0.6 eV, and localised holes were up to 0.8 eV too deep; formation energies were 0.5 eV off for Schottky and Frenkel pairs, nearly all in halides, and a like calculation of neutral oxygen vacancies was 0.8 eV off."}, "notes": ["Charges from +4 to −2 were calculated, in a supercell of 54 atoms whose images lie 11.2 Å apart. There, at one mean-value k-point, away from Γ, VASP relaxed 24 defect structures with PBEsol, and then, with r²SCAN, the best at each charge that the defect held. A relaxation stops, often at its first step in the second functional, once it is predicted to gain under 4 meV more in the first or 8 meV in the second, and that gain is counted. One that runs out of steps may have up to 50 meV left. The size correction (after Kumagai and Oba) uses a static permittivity of 23 to 25 by axis.", "The remaining notes are on the crystal's structure and ground state.", "The gap in r²SCAN is typically 20 to 30% too narrow, by our tests."], "caution": "Some of these results are doubtful; see the notes after them.", "structure": {"cell": {"a": 3.731, "c": 9.195}, "sites": [["Ba", "1a", 0, 0, 0], ["Sr", "2d", "1/3", "2/3", 0.3404], ["O", "1b", 0, 0, 0.5], ["O", "2d", "1/3", "2/3", 0.8189]], "relaxed_in": "r²SCAN", "starting_structure": "a calculated one from the Open Quantum Materials Database"}, "values": {"host_band_gap_eV": 4.16, "stable_charges": [0, -1, -2], "further_charges_may_be_stable": true, "transition_levels": [{"charges": "0/-1", "above_valence_band_eV": null, "below_conduction_band_eV": null}, {"charges": "-1/-2", "above_valence_band_eV": 1.27, "below_conduction_band_eV": 2.88, "kind": "hole localised at the defect"}], "formation_energy_with_fermi_level_at_valence_band_top_eV": {"0": 3.78, "-1": 3.95, "-2": 5.22}, "formation_energy_with_fermi_level_in_mid_gap_eV": 1.06, "growth_for_these_energies": {"favours_the_defect": "most", "chemical_potentials_from_elements_at_0_K_eV": {"Sr": -4.85}, "in_equilibrium_with": ["the phases into which the crystal would decompose, in its place", "O₂ gas at 1000 K and 1 bar", "solid SrO from the Materials Project"]}, "opposite_growth": {"chemical_potentials_from_elements_at_0_K_eV": {"Sr": -0.49}, "in_equilibrium_with": ["the phases into which the crystal would decompose, in its place", "solid BaO from the Materials Project", "solid SrO from the Materials Project", "solid Ba₂O from our own calculations"], "adds_to_formation_energy_eV": 4.36}, "unpaired_electrons": {"0": 0, "-1": 1, "-2": 0}, "capture_of_a_carrier": {"charge_before": -1, "captures": "electron", "zero_phonon_line_eV": 2.88, "relaxation_energy_eV": 0.92, "mean_phonon_energy_meV": 37, "huang_rhys_factor": 25.0, "classical_barrier_to_nonradiative_capture_eV": 1.04, "emission_peak_if_radiative_eV": 1.96, "emission_width_at_300_K_eV": 0.56}}, "ground_state": {"method": "r²SCAN", "program": "our DFT code", "energy_above_hull_meV_per_atom": 20, "magnetic_order": "none"}, "notes_on_the_results": {"notes": ["Aligned by the mean electrostatic potential, HSE06's valence-band top lies 0.74 eV below r²SCAN's, and its conduction-band bottom 0.32 eV above r²SCAN's, whose gap is 3.09 eV with the supercell's settings. Unless it is said below, a deep level stays put while those edges move, so its depth changes by that edge's shift.", "The level (0/−1) isn't settled, since if the localised hole comes out too deep, it comes out too near the valence band. The crossing (0/−2) doesn't depend on that, and lies 0.72 eV above the valence-band top. At the level (−1/−2) the hole is localised on a single O (one with 5 Sr neighbours). Its energy is taken from the orbital that it empties, in the distorted cell with that orbital filled, since r²SCAN would spread it out, and moves with the valence-band top from r²SCAN to HSE06.", "At a charge of −2, its 6 nearest O (at first 2.61 Å away) move about 0.25 Å outwards. At a charge of 0, one O atom nearby moves 2.7 Å, into the empty site, and then has 1 O at 1.50 Å. At a charge of −1 the defect has the localised hole. 82% of its orbital is on one O. The O's 5 bonds to Sr, of 2.42 to 2.56 Å, lengthen by between 0.09 and 0.13 Å.", "These energies put the crystal 20 meV per atom above its competing phases of other formulas, which is within the functional's error, so it is taken as level with them, which narrows the chemical potentials' range or fixes them.", "At a charge of −1 the defect can capture an electron from the conduction-band bottom, which frees 2.88 eV. The atoms then move, by 2.6 amu^½ Å in mass-weighted distance, and give 0.92 eV to phonons, so the emission peaks at 1.96 eV. Of that relaxation, 0.42 eV is the correction for the cell's size, mostly for the ions' polarisation beyond it. The motion and its forces are only those within the cell. By the forces that set off that motion, the phonons' mean energy is 37 meV, and so the Huang–Rhys factor is 25. That makes the band 0.43 eV wide at half its height in the cold, and 0.56 eV at 300 K. The two states' parabolas cross 1.0 eV up, which is the classical barrier to capture without light. Any error in HSE06's gap passes into these energies. Stiff modes rule the phonons' mean energy, so the Huang–Rhys factor is a lower bound. In our tests in GaN, this method's emission peaks were 0.15 to 0.9 eV too low.", "At a charge of 0 or above, the vacancy's holes can bond the anions around it in many ways. So further starting structures brought those anions together, or moved one towards the empty site. The most promising new structures, if any, were also relaxed in r²SCAN, and count where it finds them clearly lower. A still lower one isn't ruled out. At a charge of +1, r²SCAN's own state would be stable. It is left out, since this method can't put a further hole's energy on the same footing as the trapped first one's, so the defect may well turn positive.", "These further numbers aren't settled. A state at a charge of +1 isn't counted, since this method can't put a further, loosely held hole on the same footing as the trapped first one. If it is counted, then by r²SCAN's own states, at +4, +3, +2, +1, 0, −1 and −2, without the trapped one, (+1/−1) lies 0.66 eV above the valence-band top.", "With the Fermi level at the valence-band top, Ba on Sr's site and a distant vacancy of Ba together cost 1.3 eV less, so there this vacancy may turn into such a pair. By this method a hole also traps itself in the perfect crystal, by 0.47 eV, so no more than the rest of its depth binds it to the defect.", "These numbers aren't settled, and are only for information. Counted from the valence-band top, the runs put the level (0/−1) at 0.17 eV.", "O₂ is taken as no richer than at 1000 K and 1 bar, and all else is at 0 K. With the Fermi level less than 1.55 eV below the conduction-band bottom its energy is below zero, so it would form until it had pushed the Fermi level back.", "Only the nearest neighbours are listed, so longer bonds may be left out. HSE06 often makes so wide a gap too narrow, by a few tenths of an eV or, in the widest, by over 2 eV, so levels may lie further from one edge or both than is given, and one just inside the true gap may be missed. The edges' error also passes into the formation energies of charged states, and of those with a shallow or localised carrier."]}, "run_times": {"this_property": ["Our DFT code, r²SCAN single point (6 atoms, 72 k-points): 3 s on 4 vCPUs (Intel Xeon 6975P-C).", "Our DFT code, HSE06 single point with band energies (6 atoms, 50 k-points, bands at 1 k-point): 14 s on 16 vCPUs (AMD EPYC).", "Our DFT code, r²SCAN single point with band energies (6 atoms, 243 k-points, bands at 4 k-points): 5 s on 4 vCPUs (Intel Xeon 6975P-C).", "Our DFT code, r²SCAN DFPT Γ-point phonons, permittivity and Born charges with their ground state (6 atoms, 72 k-points, further k-points of its own for the field's response): 23 s on 4 vCPUs (Intel Xeon Platinum 8488C).", "pydefect, finite-size charge corrections, 32 runs: 2 to 4 s each on 4 vCPUs (AMD EPYC), summing to 78 s.", "Its runs, timed or not, include those on the perfect crystal, and any on an element, but not those behind its hull of competing phases."]}}